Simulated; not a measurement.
{"formula": "Li5In4", "space_group": "P-3m1", "property": "optical response and colour of a metal", "method": {"name": "r²SCAN", "program": "dft", "known_error": "In our tests on 21 metals, its reflectance near 633 nm missed the measured one by 4 percentage points in the median, but by 19 to 28 in copper, TiN and AuAl₂, and in an earlier test by 38 in VN."}, "notes": ["The spectrum is that of independent particles, without local fields or spin–orbit coupling. The free electrons' damping isn't calculated, but taken as 0.1 eV. The transitions between bands are smeared by 0.1 eV, and their lifetimes, which would smooth peaks and dips, are left out.", "A reflectance is a flat surface's at normal incidence, and the colour is that of its mirror reflection in daylight. They and ε are means over polarisations. The film is free-standing and has that mean ε, and the sunlight is AM1.5G. The sphere is far smaller than the wavelength, and a value for a range is a mean over photon energy.", "The lowest plasmon is taken as the first energy at which ε₁ rises through zero with an ε₂ under 2, or under 5 if that zero is sharp. The strongest peak of energy loss can lie far higher. Over 8 eV ε₁ often grazes zero, so the plasmon can be many eV wide, and another zero could have counted. Its energy hasn't been tested against measurement."], "structure": {"cell": {"a": 4.765, "c": 8.831}, "sites": [["Li", "1a", 0, 0, 0], ["Li", "2d", "1/3", "2/3", 0.1202], ["Li", "2d", "1/3", "2/3", 0.4514], ["In", "2c", 0, 0, 0.3321], ["In", "2d", "1/3", "2/3", 0.7915]], "relaxed_in": "r²SCAN", "starting_structure": "a calculated one from the Materials Project"}, "values": {"unscreened_plasma_energy_of_free_electrons_eV": 4.53, "polarisation_of_plasmon_and_onset": "none, as they are those of the mean ε", "lowest_plasmon_eV": 11.45, "interband_onset_eV": null, "reflectance_percent": {"450 nm": 61, "550 nm": 57, "633 nm": 54, "650 nm": 53}, "permittivity_at_633_nm": {"ε1": 12, "ε2": 26}, "interband_ε2": {"0.5 eV": 23, "0.75 eV": 9.0, "1 eV": 9.0, "1.25 eV": 20, "1.5 eV": 17, "2 eV": 27, "3 eV": 25, "5 eV": 2.9}, "colour_CIELAB": {"L*": 80, "a*": 0, "b*": -4, "C*": 4}, "sunlight_absorbed_by_an_opaque_piece_percent": 44, "daylight_through_a_10_nm_film_percent": 15, "width_of_hyperbolic_range_eV": 0.0, "absorption_of_a_small_sphere_in_water_um2_per_um3": {"400 to 700 nm": 8.8, "700 to 1350 nm": 5.8}, "mean_interband_ε2_from_800_to_2500_nm": 14}, "ground_state": {"method": "r²SCAN", "program": "dft", "energy_above_hull_meV_per_atom": 0, "magnetic_order": "none"}, "notes_on_the_results": {"notes": ["The free electrons' plasma energy is 4.53 eV (4.5 across c and 4.6 along c). The mean ε₁ first rises through zero at 0.95 eV, but with an ε₂ of 10 that is too damped to count as a plasmon. The lowest zero that is sharp, or has little loss, is the plasmon at 11.45 eV.", "Up to 8 eV, the mean ε₂ of the transitions between bands has a local peak of 29 at 2.2 eV. It is already over 1 at 0.3 eV, the lowest energy that is looked at, so no onset is given. A clear window, in which it stays under 1 just above the plasmon, is looked for only where the plasmon lies under 5 eV.", "At 633 nm, depending on the polarisation, it reflects 56% across c and 49% along c, a contrast of 7 points.", "Between 0.5 and 5 eV, a small sphere of it in water absorbs with its most prominent peak at 0.92 eV, where its cross-section for each volume is 8.5 μm² per μm³ and ε is −7.5 + 8.1i for the polarisation that absorbs most. By 5 eV that cross-section has risen further, to 107. The sphere's plasmon needs ε₁ near −3.5 and a small ε₂.", "From 2.36 eV to 2.72 eV, ε₁ is negative for one polarisation and positive for another, and that is the widest of several such stretches. But to count as hyperbolic it has to be larger in size than ε₂ in both, and no such range is 0.05 eV wide. Within that stretch it comes nearest at 2.61 eV, where ε is −3.6 + 26i across c and 4.2 + 30i along c."]}, "run_times": {"this_property": ["r²SCAN single point with independent-particle optics (9 atoms, 405 k-points, 51 empty bands): 12 min on 4 vCPUs (AMD EPYC)."]}}